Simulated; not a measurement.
{"film": "amorphous Ga–Zn oxide (Ga:Zn = 1:1)", "defect": "an oxygen vacancy", "method": "Plane-wave PAW DFT in VASP 6.6.1, with the potentials In_d, Ga_d_GW, Zn, O and H, at 450 eV, in a periodic amorphous cell of about 72 metal atoms, made self-consistent at the one k-point (¼, ¼, ¼). Each run begins with a rough one in PBEsol, which in a charged cell gives a BRMIX warning, as it starts from neutral atoms. Every run is a single point at a structure that r²SCAN relaxed in our DFT code, in a cell that a learned potential had quenched. A defect's structure is a minimum from a search about one site. It needn't be the lowest there, nor its charge the stable one. The cell has one defect for about 100 O, and a uniform background cancels any charge. Its O are matched to the perfect film's by the least movement, which also names any vacant site, and a distance from the defect is from the nearest of that site and its H. The O K edge is the absorption of X-rays by one O's 1s electron, in the dipole approximation, as the mean of three polarisations. The cell is made self-consistent, without spin, with a whole 1s electron or half of one taken from that O and from the cell, in the meta-GGA r²SCAN or LAK. With that density held, the empty levels are found at four special k-points. A line's energy is its level, plus the cost in total energy of the whole hole in the same functional, plus one constant for each method, which puts crystalline ZnO's highest peak at 537.6 eV, the median of seven published spectra, which span 1.1 eV. Lines are Gaussians, 1 eV wide at half height, and there are no vibrations or excitations of a second electron. Everything is for 528 to 548 eV. The edge is where the cross-section first reaches 0.25 Mb, the mean energy is weighted by it, and a peak is a maximum that stands out by 3% of the highest. An initial-state shift is the depth of r²SCAN's 1s level with no hole, less the mean in the perfect cell. For that, the levels of the half of the atoms that lie furthest from the defect are aligned with the perfect cell's. The O is the hydroxyl's, or at a vacancy the one within 4 Å whose level the vacancy changes most, up or down. It's compared with the O at the same site of the perfect film. A film's spectrum would be the mean over all its O. In, Ga and Zn count as bonded to O within 2.65, 2.35 and 2.5 Å, and to H within 2.45, 2.2 and 2.25, and H to O within 1.3.", "film's_making": "The film is modelled by 8 cubic, periodic and stoichiometric cells of 162 atoms, with no surface and no hydrogen of their own. A learned potential cooled each from a melt, at 10 K/ps from 1,900 to 700 K, at no pressure. r²SCAN relaxed the cells to zero pressure, though a cube keeps a shear stress of about 1 GPa, and aged them: it put a vacancy (neutral, and +2) or a proton at each O, or a hydride beside each metal atom, relaxed, undid that and relaxed again, and kept any form that was over 0.04 eV lower with no O–O or metal–metal bond. A wider search can still find lower ones. A sputtered or ALD film isn't made so, and its structure may differ.", "known_errors": "At three sites in r²SCAN with a whole hole, a 3×3×3 mesh in place of the four k-points changed the cross-section by 1% on average, and moved the edge and peaks by at most 0.1 eV, though a faint peak can come or go. No larger cell was tried, and no second code has repeated a spectrum.", "lab_check": "Six measured peaks of crystalline β-Ga₂O₃, In₂O₃ and Mg(OH)₂ were compared with our nearest ones. On the scale that we had fixed beforehand, from the highest peaks of ZnO and MgO, r²SCAN's with a whole hole were 1.0 eV off on average, or 30% of the peaks' spacing, which misses our bar of 15%. That matched different peaks of MgO, so after seeing the spectra we set the scale here on ZnO alone. On it the miss is 0.5 eV (15%) with a whole hole in either functional, which is no fresh test. Half a hole does as well on the oxides, but gives no separate first peak in the hydroxide. The heights weren't checked, and we found no measured spectrum of a film like these or of a defect.", "series": "O K edges: oxygen vacancies in amorphous Ga–Zn oxide (Ga:Zn = 1:1)", "cell": {"name": "cell 2, site 98", "atoms_with_no_defect": "Ga36 Zn36 O90", "side_Å": 12.53, "film's_density_g/cm³": 5.17}, "charge": "0", "metals_about_the_vacant_site_in_the_perfect_film": "GaZn3", "atoms_within_4_Å_of_the_defect_or_described_below,_by_their_numbers_in_this_cell,_xyz_in_Å": "the vacant site: 0.00 0.00 0.00; Ga 6: -0.77 -1.22 0.72; Zn 47: 1.39 -0.80 -0.87; Zn 60: 1.07 2.23 0.35; Zn 44: -1.32 -0.92 -2.21; O 141: 2.13 1.42 -1.05; O 150: -1.98 -1.92 -0.62; O 75: 0.47 -0.62 -2.79; O 112: 2.74 -0.78 0.60; O 85: -2.43 -0.70 1.74; O 83: -2.47 2.11 0.14; O 157: -0.25 -2.83 1.82; O 136: 1.40 -2.75 -1.43; O 149: -0.28 2.45 -2.37; O 84: 2.42 1.97 1.73; Ga 35: 2.95 0.26 2.07; Ga 13: -3.33 0.98 1.38; O 146: 0.01 3.70 0.73; Ga 30: 1.54 2.43 -2.48; O 76: -2.77 0.38 -2.63; Zn 63: 0.30 -1.85 3.43; Zn 51: -1.10 1.17 3.63", "about_this_form": ["The perfect film here is a lower form of the cell, to which the search for this defect led."], "O": "atom 136", "is": "the most changed O within 4 Å", "neighbours_(and_how_many_O_each_metal_has)": "Ga at 1.83 Å (4 O), Zn at 1.94 Å (4 O), Zn at 2.02 Å (4 O)", "from_the_defect_Å": 3.4, "in_the_perfect_film": "Ga at 1.85 Å (4 O), Zn at 1.95 Å (4 O), Zn at 1.98 Å (4 O)", "moved_from_there_Å": 0.34, "initial-state_shift_in_r²SCAN_eV": -0.95, "of_which_the_change_from_the_perfect_film_eV": -0.42, "absorption_in_the_perfect_film": {"cross-section_in_Mb_at_every_0.5_eV_from_528_eV": {"r²SCAN, whole hole": "0.00 0.00 0.00 0.00 0.00 0.01 0.03 0.10 0.25 0.45 0.65 0.83 0.89 0.94 0.98 0.95 0.83 0.72 0.75 0.82 0.84 0.80 0.66 0.50 0.46 0.48 0.46 0.46 0.47 0.47 0.48 0.50 0.50 0.42 0.32 0.27 0.27 0.29 0.31 0.32 0.32", "r²SCAN, half a hole": "0.00 0.00 0.00 0.00 0.01 0.03 0.08 0.16 0.27 0.40 0.55 0.68 0.80 0.91 1.00 1.02 0.90 0.83 0.92 1.01 1.02 1.00 0.84 0.70 0.68 0.64 0.61 0.59 0.58 0.58 0.60 0.66 0.62 0.48 0.38 0.34 0.34 0.36 0.37 0.36 0.35", "LAK, whole hole": "0.00 0.00 0.00 0.00 0.00 0.01 0.04 0.13 0.29 0.48 0.68 0.83 0.87 0.91 0.95 0.93 0.81 0.71 0.73 0.78 0.78 0.75 0.63 0.49 0.46 0.47 0.45 0.46 0.47 0.47 0.48 0.49 0.48 0.39 0.30 0.26 0.26 0.28 0.31 0.31 0.31"}, "peaks_in_eV_(and_Mb)": {"r²SCAN, whole hole": "535.1 (0.99), 537.8 (0.85), 543.7 (0.51)", "r²SCAN, half a hole": "535.3 (1.03), 538.2 (1.02), 543.6 (0.66)", "LAK, whole hole": "535.1 (0.96), 537.8 (0.79), 543.7 (0.49)"}, "edge_eV": {"r²SCAN, whole hole": 531.99, "r²SCAN, half a hole": 531.92, "LAK, whole hole": 531.9}, "mean_energy_eV": {"r²SCAN, whole hole": 538.55, "r²SCAN, half a hole": 538.91, "LAK, whole hole": 538.49}}, "absorption_with_the_defect": {"cross-section_in_Mb_at_every_0.5_eV_from_528_eV": {"r²SCAN, whole hole": "0.00 0.00 0.00 0.00 0.01 0.04 0.10 0.18 0.33 0.54 0.65 0.74 0.87 0.92 0.86 0.70 0.55 0.52 0.61 0.77 0.89 0.81 0.65 0.62 0.60 0.56 0.53 0.47 0.44 0.46 0.54 0.64 0.62 0.53 0.44 0.37 0.33 0.34 0.34 0.34 0.32", "r²SCAN, half a hole": "0.00 0.00 0.00 0.01 0.04 0.08 0.14 0.24 0.38 0.48 0.57 0.71 0.85 0.96 0.93 0.76 0.64 0.63 0.69 0.82 0.92 0.85 0.81 0.83 0.79 0.75 0.67 0.58 0.56 0.60 0.71 0.78 0.74 0.63 0.51 0.43 0.42 0.42 0.42 0.40 0.35", "LAK, whole hole": "0.00 0.00 0.00 0.00 0.02 0.05 0.12 0.20 0.37 0.54 0.62 0.74 0.86 0.89 0.82 0.66 0.54 0.51 0.57 0.73 0.83 0.75 0.62 0.60 0.59 0.56 0.53 0.47 0.43 0.46 0.55 0.64 0.61 0.51 0.41 0.34 0.32 0.33 0.33 0.33 0.31"}, "peaks_in_eV_(and_Mb)": {"r²SCAN, whole hole": "534.5 (0.92), 538.0 (0.89), 543.6 (0.64)", "r²SCAN, half a hole": "534.7 (0.97), 538.0 (0.92), 543.5 (0.78)", "LAK, whole hole": "534.4 (0.89), 538.0 (0.83), 543.6 (0.64)"}, "edge_eV": {"r²SCAN, whole hole": 531.78, "r²SCAN, half a hole": 531.54, "LAK, whole hole": 531.68}, "mean_energy_eV": {"r²SCAN, whole hole": 538.87, "r²SCAN, half a hole": 539.15, "LAK, whole hole": 538.84}}, "change_from_the_perfect_film_eV": {"edge": {"r²SCAN, whole hole": -0.21, "r²SCAN, half a hole": -0.38, "LAK, whole hole": -0.22}, "mean energy": {"r²SCAN, whole hole": 0.32, "r²SCAN, half a hole": 0.24, "LAK, whole hole": 0.35}}, "run_times": ["r²SCAN ground state, with core levels and field gradients, in VASP, 2 runs (161 to 162 atoms): 537 to 987 s each on 16 vCPUs (AMD EPYC, Intel Xeon).", "r²SCAN single point with a core hole, and its absorption at that density, in VASP, 2 runs (161 to 162 atoms): 1,514 to 2,049 s each on 16 vCPUs (AMD EPYC, Intel Xeon).", "r²SCAN single point with half a core hole, and its absorption at that density, in VASP, 2 runs (161 to 162 atoms): 1,887 to 1,995 s each on 16 vCPUs (AMD EPYC, Intel Xeon).", "LAK single point with a core hole, and its absorption at that density, in VASP, 2 runs (161 to 162 atoms): 1,257 to 1,871 s each on 16 vCPUs (Intel Xeon).", "LAK ground state, with core levels and field gradients, in VASP, 2 runs (161 to 162 atoms): 617 to 675 s each on 16 vCPUs (AMD EPYC)."]}